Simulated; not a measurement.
{"formula": "RbIrF6", "space_group": "P-1", "property": "effective masses", "method": {"name": "r²SCAN without spin–orbit coupling or phonons, as the bare bands' conductivity masses, averaged over each edge's carriers at 300 K", "program": "The DFT code and BoltzTraP2 26.3.1"}, "notes": ["A carrier's mass is the harmonic mean over directions.", "The distance to the next band is the least at one k-point, among the states within 0.1 eV of the edge.", "Spin–orbit coupling on its heavy atoms can change the masses markedly.", "The moments are held in their order, which a real crystal may have lost at 300 K. Another order, even of nearly the same energy, can halve or double a heavy mass.", "Values are capped at 50 mₑ. A heavier mass is only rough, and the interpolation's noise can make it far too light.", "The remaining notes are on the crystal's structure and ground state.", "The magnetic orders were compared without spin–orbit coupling, which is strong on Ir, and can change which is lowest.", "r²SCAN can choose the wrong magnetic order, or give one to a crystal that really has none."], "caution": "Some of these results are doubtful; see the notes after them.", "values": {"electron_mass_mₑ": "over 50", "electron_masses_by_direction_mₑ": {"along a": 27, "along [01−1]": "over 50", "at 10° from [011]": "over 50"}, "electron_density_of_states_mass_mₑ": 25, "effective_density_of_conduction_states_at_300_K_per_cm3": 3.1e+21, "distance_to_the_next_conduction_band_of_its_spin_eV": 0.0, "hole_mass_mₑ": "over 50", "hole_masses_by_direction_mₑ": {"at 6° from [111]": 41, "at 17° from [10−1]": "over 50", "at 15° from [01−1]": "over 50"}, "hole_density_of_states_mass_mₑ": 28, "effective_density_of_valence_states_at_300_K_per_cm3": 3.8e+21, "distance_to_the_next_valence_band_of_its_spin_eV": 0.49}, "structure": {"cell": {"a": 5.001, "b": 5.066, "c": 5.124, "alpha": 97.65, "beta": 96.93, "gamma": 97.51}, "sites": [["Rb", "1a", 0, 0, 0], ["Ir", "1h", 0.5, 0.5, 0.5], ["F", "2i", 0.1878, 0.5827, 0.3016], ["F", "2i", 0.2982, 0.1874, 0.5785], ["F", "2i", 0.4261, 0.7074, 0.8148]], "relaxed_in": "r²SCAN", "starting_structure": "a guess, made by putting other elements into another crystal's structure, and relaxing or resizing it with learned potentials"}, "ground_state": {"method": "r²SCAN", "program": "dft", "energy_above_hull_meV_per_atom": 0, "magnetic_order": "antiferromagnetic"}, "notes_on_the_results": {"notes": ["Electrons: 26.8 mₑ along a, 100 along [01−1] and 330 at 10° from [011], with a harmonic mean of 60. Their density-of-states mass, with all bands and valleys, is 25.0 mₑ. At the edge's own wavevector, the next band of its spin lies 0.07 eV higher. Among the states within 0.1 eV of the edge, that vertical distance falls to zero.", "Holes: 41.4 mₑ at 6° from [111], 120 at 17° from [10−1] and 400 at 15° from [01−1], with a harmonic mean of 85. Their density-of-states mass, with all bands and valleys, is 28.2 mₑ. At the edge's own wavevector, the next band of its spin lies 0.49 eV lower. Among the states within 0.1 eV of the edge, that vertical distance is no smaller.", "The gap of these bands, 0.47 eV, is well under HSE06's, 1.98, so their edges may be other states than the real ones, or have other shapes.", "The magnetic cell is twice as large as the crystal's primitive cell. That folds the bands, so the next band can be the same one, brought from another wavevector.", "The remaining notes are on the crystal's structure and ground state.", "The crystal's relaxation began in space group R-3 with 8 atoms in the primitive cell, and didn't keep that symmetry.", "Without a U, the gap in r²SCAN of a compound with moments on an open d shell can be several times too narrow.", "By the formula's charges, its Ir has four 5d electrons, and in an octahedron spin–orbit coupling usually leaves such an ion with no moment (J = 0). So the real crystal may well have no moments on Ir, and no order of them. In our tests K₂OsBr₆ and Ba₂YIrO₆ kept their moments even with the coupling, though both are really non-magnetic (Warzanowski et al., doi:10.1103/PhysRevB.108.125120, 2023; and Hammerath et al., arXiv:1707.06027, 2017)."], "on_the_method": {"known_error": "We have no test on magnets or on bands as narrow as its electrons' and holes', whose masses depend strongly on the functional, and whose real carriers often hop as small polarons."}}, "run_times": {"this_property": ["r²SCAN single point with band energies, 5 runs (16 atoms, 160 k-points, spin-polarised): from 17 s to 67 s (both of those: bands at 320 k-points) on 16 vCPUs, summing to 3.1 min.", "BoltzTraP2, band interpolation and Boltzmann transport (16 atoms, 8 bands, 106 irreducible k-points): 6 s on 4 vCPUs (AMD EPYC).", "Together these used 51 vCPU-minutes."]}}